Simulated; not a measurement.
{"formula": "Si2CN4", "space_group": "Aea2", "property": "a dopant's or impurity's charge states, levels and formation energy", "of": {"defect": "Mo on Si's site"}, "series": ["Guests on Si's site in Si2CN4 (Aea2)", "Mo on Si's site in different crystals"], "results": {"r²SCAN": {"method": {"name": "r²SCAN supercell at one k-point, searched from several starting structures in PBEsol, corrected for its size, and set against HSE06's band edges, with the energies of the states that are stable or nearly so from a larger supercell of 168 atoms", "program": "VASP 6.6.1 for the supercells and the alignment of the band edges, and our DFT code for the host's permittivities, gap in HSE06 and competing phases, with our own scripts for the search, the relaxations and the size correction", "known_error": "As it's run here, against 33 measured levels of 4d and 5d metals on a site (21 in Si or Ge), this method was 0.18 eV off on average, or 14% of the gap (35% at worst), and mostly too high, where guessing mid-gap is 26% off. Any that it didn't find in the gap (5) count as at its edge. That passed our mark. The tests of the method as it's run here weren't blind: the calculation, and our rules for which values count, were refined after results on those cases had been seen, though nothing was fitted to them. Formation energies were checked only for 8 interstitial 3d metals in Si, and were 0.43 eV (16%) from measured ones on average, and mostly too low.", "formation_energies": "They are VASP's, all lowered by 0.03 eV, which is our DFT code's difference from it on single points at a charge of 0, each with its own elements. That is because VASP's PAW files here are lighter."}, "values": {"host_band_gap_in_HSE06_eV": 5.77, "stable_charges": [2, 1, 0, -1, -2, -3], "transition_levels": [{"charges": "+2/+1", "above_valence_band_eV": 1.0, "below_conduction_band_eV": 4.77}, {"charges": "+1/0", "above_valence_band_eV": 2.2, "below_conduction_band_eV": 3.57}, {"charges": "0/-1", "above_valence_band_eV": 3.84, "below_conduction_band_eV": 1.93}, {"charges": "-1/-2", "above_valence_band_eV": 4.86, "below_conduction_band_eV": 0.91}, {"charges": "-2/-3", "above_valence_band_eV": 5.32, "below_conduction_band_eV": 0.46}], "formation_energy_with_fermi_level_at_valence_band_top_eV": {"+2": -0.37, "+1": 0.63, "0": 2.83, "-1": 6.67, "-2": 11.54, "-3": 16.85, "-4": 22.7}, "formation_energy_with_fermi_level_in_mid_gap_eV": 2.83, "growth_for_these_energies": {"chemical_potentials_from_elements_at_0_K_eV": {"Mo": -1.71, "Si": -2.98}, "in_equilibrium_with": ["the phases into which the crystal would decompose, in its place", "solid MoSi₂N₄ from our own calculations", "solid Si₃N₄ from the Materials Project"]}, "unpaired_electrons": {"+2": 0, "+1": 1, "0": 2, "-1": 3, "-2": null, "-3": 1}, "capture_of_a_carrier": {"charge_before": 1, "captures": "electron", "zero_phonon_line_eV": 3.57, "relaxation_energy_eV": 0.7, "mean_phonon_energy_meV": 114, "huang_rhys_factor": null, "classical_barrier_to_nonradiative_capture_eV": 2.95, "emission_peak_if_radiative_eV": 2.87, "emission_width_at_300_K_eV": 0.67}}, "bader_charges": {"method": "Bader's partition of r²SCAN's density in our DFT code, on VASP's structures and spins, in units of e. They are usually much smaller than formal charges.", "by_the_cell's_charge": {"+2": {"guest": 2.42, "atom_that_it_replaces": 3.25, "nearest_neighbours": [{"element": "N", "count": 4, "mean_charge": -1.73, "in_the_perfect_crystal": -2.26}]}, "+1": {"guest": 2.22, "atom_that_it_replaces": 3.25, "nearest_neighbours": [{"element": "N", "count": 4, "mean_charge": -1.83, "in_the_perfect_crystal": -2.26}]}, "0": {"guest": 2.0, "atom_that_it_replaces": 3.25, "nearest_neighbours": [{"element": "N", "count": 4, "mean_charge": -1.93, "in_the_perfect_crystal": -2.26}]}, "−1": {"guest": 1.72, "atom_that_it_replaces": 3.25, "nearest_neighbours": [{"element": "N", "count": 4, "mean_charge": -2.01, "in_the_perfect_crystal": -2.26}]}, "−2": {"guest": 1.67, "atom_that_it_replaces": 3.25, "nearest_neighbours": [{"element": "C", "count": 1, "mean_charge": 1.03, "in_the_perfect_crystal": 1.94}, {"element": "N", "count": 4, "mean_charge": -1.98, "in_the_perfect_crystal": -2.26}]}, "−3": {"guest": 1.62, "atom_that_it_replaces": 3.25, "nearest_neighbours": [{"element": "C", "count": 1, "mean_charge": 0.52, "in_the_perfect_crystal": 1.94}, {"element": "N", "count": 1, "mean_charge": -1.34, "in_the_perfect_crystal": -1.81}]}}}, "second_code": {"method": "Our DFT code repeated the stable states in r²SCAN as single points on VASP's structures and spins, with its own PAW files and its own energies of the elements. It then searched each for a lower electronic state, with the spin free and the atoms held. The structures, the band edges, any change in a larger supercell and any hydrogen-like estimate are taken from the first calculation, so those aren't checked.", "levels_above_valence_band": {"(+2/+1)": {"VASP_eV": 1.0, "dft_eV": 1.0, "difference_as_percent_of_the_gap": -0.1}, "(+1/0)": {"VASP_eV": 2.2, "dft_eV": 2.19, "difference_as_percent_of_the_gap": -0.2}, "(0/−1)": {"VASP_eV": 3.84, "dft_eV": 3.81, "difference_as_percent_of_the_gap": -0.5}, "(−1/−2)": {"VASP_eV": 4.86, "dft_eV": 4.91, "difference_as_percent_of_the_gap": 0.8}, "(−2/−3)": {"VASP_eV": 5.32, "dft_eV": 5.34, "difference_as_percent_of_the_gap": 0.5}}, "formation_energy_from_the_elements_in_mid_gap": {"VASP_eV": 4.13, "dft_eV": 4.1, "difference_as_percent": -0.7}, "search_by_charge": {"+2": "It found no state more than 0.05 eV lower.", "+1": "It found no state more than 0.05 eV lower.", "0": "It found no state more than 0.05 eV lower.", "−1": "It found no state more than 0.05 eV lower.", "−2": "It found no state more than 0.05 eV lower.", "−3": "It found no state more than 0.05 eV lower."}}, "g0w0": {"method": "Our DFT code ran G₀W₀ from r²SCAN, without spin–orbit coupling, on the host's own cell, with a k-mesh of 3×3×3, and on the defect's closed shells, with the supercell's 84 sites and one k-point. A closed shell's quasiparticle gives the level with the atoms held, and our own code corrects that for the cell's size, taking its charge as a point. VASP's energy of the relaxation that follows is added where an electron leaves, and subtracted where one arrives. A level that takes several electrons at once is the mean of its steps. These levels weren't converged in the cell's size or checked against measurements, and a d or f level can depend strongly on the functional from which G₀W₀ starts.", "host's_gap_eV": 7.07, "levels": {"(+2/+1)": {"r²SCAN's_level_as_percent_of_HSE06's_gap": 17, "G₀W₀'s_level_above_its_valence_band_eV": 1.32, "as_percent_of_its_gap": 19, "steps": [{"from_charge": 2, "to_charge": 1, "G₀W₀'s_level_with_the_atoms_held_eV": 2.05, "r²SCAN's_relaxation_energy_eV": 0.7, "change_in_a_larger_supercell_eV": -0.03}]}}}}, "HSE06": {"method": {"name": "HSE06 supercell at one k-point, with the atoms relaxed from where r²SCAN left them after a search in PBEsol, and also from where the other hybrid did, and corrected for its size, with r²SCAN's changes of energy in a larger supercell of 168 atoms", "program": "Our DFT code, after the semilocal runs in VASP 6.6.1, with our own scripts for the search, the relaxations and the size correction", "known_error": "As it's run here, against 33 measured levels of 4d and 5d metals on a site (21 in Si or Ge), this method was 0.12 eV off on average, or 10% of the gap (32% at worst), and mostly too high, where guessing mid-gap is 26% off. Any that it didn't find in the gap (6) count as at its edge. That passed our mark. The tests of the method as it's run here weren't blind: the calculation, and our rules for which values count, were refined after results on those cases had been seen, though nothing was fitted to them."}, "values": {"host_band_gap_eV": 5.78, "stable_charges": [2, 1, 0, -1, -2, -3], "transition_levels": [{"charges": "+2/+1", "above_valence_band_eV": 0.8, "below_conduction_band_eV": 4.98}, {"charges": "+1/0", "above_valence_band_eV": 2.01, "below_conduction_band_eV": 3.77}, {"charges": "0/-1", "above_valence_band_eV": 3.73, "below_conduction_band_eV": 2.05}, {"charges": "-1/-2", "above_valence_band_eV": 4.92, "below_conduction_band_eV": 0.86}, {"charges": "-2/-3", "above_valence_band_eV": 5.67, "below_conduction_band_eV": 0.11}], "capture_of_a_carrier": {"charge_before": -1, "captures": "hole", "zero_phonon_line_eV": 3.73, "relaxation_energy_eV": 1.21, "mean_phonon_energy_meV": 88, "huang_rhys_factor": null, "classical_barrier_to_nonradiative_capture_eV": 1.33, "emission_peak_if_radiative_eV": 2.53, "emission_width_at_300_K_eV": 0.79}}}, "DD-RSH-CAM": {"method": {"name": "DD-RSH-CAM supercell at one k-point, with the atoms relaxed from where r²SCAN left them after a search in PBEsol, and also from where the other hybrid did, and corrected for its size, with r²SCAN's changes of energy in a larger supercell of 168 atoms", "program": "Our DFT code, after the semilocal runs in VASP 6.6.1, with our own scripts for the search, the relaxations and the size correction", "known_error": "As it's run here, against 31 measured levels of 4d and 5d metals on a site (21 in Si or Ge), this method was 0.17 eV off on average, or 13% of the gap (32% at worst), and mostly too high, where guessing mid-gap is 25% off. Any that it didn't find in the gap (6) count as at its edge. That passed our mark. It gave no value for 2 more. The tests of the method as it's run here weren't blind: the calculation, and our rules for which values count, were refined after results on those cases had been seen, though nothing was fitted to them."}, "values": {"host_band_gap_eV": 7.46, "stable_charges": [2, 1, 0, -1, -2, -4], "transition_levels": [{"charges": "+2/+1", "above_valence_band_eV": 1.35, "below_conduction_band_eV": 6.1}, {"charges": "+1/0", "above_valence_band_eV": 2.57, "below_conduction_band_eV": 4.89}, {"charges": "0/-1", "above_valence_band_eV": 4.5, "below_conduction_band_eV": 2.95}, {"charges": "-1/-2", "above_valence_band_eV": 6.11, "below_conduction_band_eV": 1.35}, {"charges": "-2/-4", "above_valence_band_eV": 7.14, "below_conduction_band_eV": 0.31}], "capture_of_a_carrier": {"charge_before": -1, "captures": "hole", "zero_phonon_line_eV": 4.5, "relaxation_energy_eV": 1.33, "mean_phonon_energy_meV": 91, "huang_rhys_factor": null, "classical_barrier_to_nonradiative_capture_eV": 1.9, "emission_peak_if_radiative_eV": 3.18, "emission_width_at_300_K_eV": 0.84}}}}, "agreement": "The functionals r²SCAN, HSE06 and DD-RSH-CAM agree that this defect can turn positive (a donor level) or negative (an acceptor level), but not on its charges: in r²SCAN and HSE06 it is stable at a charge of +2, +1, 0, −1, −2 and −3; in DD-RSH-CAM at +2, +1, 0, −1, −2 and −4. A level counts here however deep it is, and needn't dope the crystal. Of the levels that can be compared, (0/−1) differs most: r²SCAN, HSE06 and DD-RSH-CAM put it 67%, 65% and 60% of the way up their gaps, and differ by 7% of the gap. These results aren't independent: the hybrids start from r²SCAN's structures and spins, or from each other's, and try no other charge, and r²SCAN takes HSE06's band edges. At a charge of −2 the two hybrids ended in different structures. Each tried the other's only where its notes say so, and no value of r²SCAN's comes from either. At a charge of −2 their spins differ, with a net moment of 2 μB in r²SCAN, 2 μB in HSE06 and 4 μB in DD-RSH-CAM. At a charge of −4 their spins differ, with a net moment of 0 μB in r²SCAN, 0 μB in HSE06 and 2 μB in DD-RSH-CAM.", "formation_energy_from_the_elements_in_mid_gap": {"about": "The guest comes from its element at 0 K, and any atom that it replaces returns to its own, so no compound limits their chemical potentials. The Fermi level is in the middle of HSE06's gap, and each method has its own lowest charge there. The elements have r²SCAN's structures and magnetic orders in each method, but for weak moments and moves worth under 0.05 eV, and any change that r²SCAN found in a larger supercell is added in each. Unless it's noted otherwise, the r²SCAN and rev-vdW-DF2 values are VASP's, shifted by our DFT code's difference from it on single points in r²SCAN. The HSE06 value comes from the same code and supercells as its levels, with no dispersion forces. The rev-vdW-DF2 value comes from single points in VASP on r²SCAN's structures and spins, at each charge within 0.5 eV of the lowest in r²SCAN. HSE06's and rev-vdW-DF2's formation energies haven't been checked against measurements. HSE06's value rests on elemental Mo, and a hybrid is poorly suited to a metal with partly filled d bands.", "r²SCAN": {"program": "VASP, shifted towards our DFT code", "charge": 0, "energy_eV": 4.1}, "HSE06": {"program": "our DFT code", "charge": 0, "energy_eV": 4.06, "by_charge_with_fermi_level_at_valence_band_top_eV": {"+2": 1.25, "+1": 2.05, "0": 4.06, "−1": 7.79, "−2": 12.72, "−3": 18.39}}, "rev-vdW-DF2": {"program": "VASP, shifted towards our DFT code", "charge": 0, "energy_eV": 4.31}, "agreement": {"on_the_sign": "they agree", "spread_eV": 0.25, "spread_as_percent_of_the_mean_size": 6}}, "explaining_quantities": {"about": "These are for the first supercell, and the charges that came out stable, except those whose energy is only an estimate. Each functional relaxes from the last one's structure, and stops once it's predicted to gain under 8 meV more (16 in r²SCAN, after its first step), so distances may be a few hundredths of an Å off its own minimum, or still the last one's. One k-point can split bonds that should be equal, by as much as 6% for a soft centre in a narrow gap, and so a splitting of that size doesn't show a real distortion. A guest's move off its site may be false too. Orbitals are Kohn–Sham ones at the supercell's one k-point, which misses the band edges, and count from that functional's own valence-band top with no correction for the cell's charge, so they aren't transition levels. The nearest atoms needn't all be bonded.", "host_band_edges_on_r²SCAN's_structure_with_the_mean_potentials_aligned": {"r²SCAN": {"valence_band_top_eV": 0.0, "conduction_band_bottom_eV": 4.94}, "HSE06": {"valence_band_top_eV": -0.61, "conduction_band_bottom_eV": 5.17}}, "host_static_permittivity_in_r²SCAN_principal_values": [5.0, 5.1, 8.9], "r²SCAN": {"moments_and_shares": "within VASP's atomic spheres", "nearest_atoms_of_the_replaced_atom_Å": {"N": [1.69, 1.72, 1.73, 1.73]}, "by_charge": {"+2": {"nearest_atoms_Å": {"N": [1.83, 1.83, 1.85, 1.86]}, "guest_off_its_site_Å": 0.06, "largest_move_of_a_host_atom_Å": 0.2, "the_cell's_moment_μB": 0, "highest_filled_orbital": {"eV": -0.12, "percent_on_the_guest": 0}, "lowest_empty_orbital": {"eV": 1.35, "percent_on_the_guest": 68}}, "+1": {"nearest_atoms_Å": {"N": [1.88, 1.88, 1.91, 1.91]}, "guest_off_its_site_Å": 0.16, "largest_move_of_a_host_atom_Å": 0.51, "the_cell's_moment_μB": 1, "moment_on_the_guest_μB": 0.81, "highest_filled_orbital": {"eV": 0.95, "percent_on_the_guest": 69}, "lowest_empty_orbital": {"eV": 1.98, "percent_on_the_guest": 70}}, "0": {"nearest_atoms_Å": {"N": [1.92, 1.95, 1.96, 2.0]}, "guest_off_its_site_Å": 0.28, "largest_move_of_a_host_atom_Å": 0.64, "the_cell's_moment_μB": 2, "moment_on_the_guest_μB": 1.58, "highest_filled_orbital": {"eV": 1.77, "percent_on_the_guest": 71}, "lowest_empty_orbital": {"eV": 3.42, "percent_on_the_guest": 81}}, "-1": {"nearest_atoms_Å": {"N": [2.04, 2.05, 2.07, 2.08]}, "guest_off_its_site_Å": 0.43, "largest_move_of_a_host_atom_Å": 0.98, "the_cell's_moment_μB": 3, "moment_on_the_guest_μB": 2.43, "highest_filled_orbital": {"eV": 2.61, "percent_on_the_guest": 76}, "lowest_empty_orbital": {"eV": 4.23, "percent_on_the_guest": 73}}, "-2": {"is_settled": false, "nearest_atoms_Å": {"N": [2.03, 2.1, 2.15, 2.15], "C": [2.07]}, "guest_off_its_site_Å": 0.74, "largest_move_of_a_host_atom_Å": 1.43, "the_cell's_moment_μB": 2, "moment_on_the_guest_μB": 1.71, "highest_filled_orbital": {"eV": 2.73, "percent_on_the_guest": 74}, "lowest_empty_orbital": {"eV": 3.84, "percent_on_the_guest": 76}}, "-3": {"nearest_atoms_Å": {"N": [1.74, 2.35, 2.36], "C": [1.99]}, "guest_off_its_site_Å": 1.03, "largest_move_of_a_host_atom_Å": 2.03, "the_cell's_moment_μB": 1, "moment_on_the_guest_μB": 0.84, "highest_filled_orbital": {"eV": 2.76, "percent_on_the_guest": 80}, "lowest_empty_orbital": {"eV": 4.02, "percent_on_the_guest": 40}}}}, "HSE06": {"moments_and_shares": "Hirshfeld's and Voronoi's, in our DFT code", "nearest_atoms_of_the_replaced_atom_Å": {"N": [1.69, 1.72, 1.73, 1.73]}, "by_charge": {"+2": {"nearest_atoms_Å": {"N": [1.81, 1.83, 1.83, 1.84]}, "guest_off_its_site_Å": 0.05, "largest_move_of_a_host_atom_Å": 0.18, "the_cell's_moment_μB": 0, "highest_filled_orbital": {"eV": -0.13, "percent_on_the_guest": 0}, "lowest_empty_orbital": {"eV": 2.27, "percent_on_the_guest": 50}}, "+1": {"nearest_atoms_Å": {"N": [1.87, 1.88, 1.9, 1.9]}, "guest_off_its_site_Å": 0.15, "largest_move_of_a_host_atom_Å": 0.49, "the_cell's_moment_μB": 1, "moment_on_the_guest_μB": 0.76, "highest_filled_orbital": {"eV": 0.76, "percent_on_the_guest": 48}, "lowest_empty_orbital": {"eV": 2.96, "percent_on_the_guest": 51}}, "0": {"nearest_atoms_Å": {"N": [1.91, 1.95, 1.96, 1.99]}, "guest_off_its_site_Å": 0.27, "largest_move_of_a_host_atom_Å": 0.64, "the_cell's_moment_μB": 2, "moment_on_the_guest_μB": 1.52, "highest_filled_orbital": {"eV": 1.54, "percent_on_the_guest": 50}, "lowest_empty_orbital": {"eV": 4.35, "percent_on_the_guest": 60}}, "-1": {"nearest_atoms_Å": {"N": [2.03, 2.06, 2.06, 2.07]}, "guest_off_its_site_Å": 0.43, "largest_move_of_a_host_atom_Å": 0.97, "the_cell's_moment_μB": 3, "moment_on_the_guest_μB": 2.38, "highest_filled_orbital": {"eV": 2.48, "percent_on_the_guest": 55}, "lowest_empty_orbital": {"eV": 5.17, "percent_on_the_guest": 51}}, "-2": {"nearest_atoms_Å": {"N": [2.0, 2.08, 2.14, 2.14], "C": [2.06]}, "guest_off_its_site_Å": 0.73, "largest_move_of_a_host_atom_Å": 1.38, "the_cell's_moment_μB": 2, "moment_on_the_guest_μB": 1.7, "highest_filled_orbital": {"eV": 2.64, "percent_on_the_guest": 55}, "lowest_empty_orbital": {"eV": 4.82, "percent_on_the_guest": 52}}, "-3": {"nearest_atoms_Å": {"N": [1.73, 2.35, 2.36], "C": [2.01]}, "guest_off_its_site_Å": 1.03, "largest_move_of_a_host_atom_Å": 2.05, "the_cell's_moment_μB": 1, "moment_on_the_guest_μB": 0.89, "highest_filled_orbital": {"eV": 2.78, "percent_on_the_guest": 62}, "lowest_empty_orbital": {"eV": 5.02, "percent_on_the_guest": 21}}}}, "DD-RSH-CAM": {"moments_and_shares": "Hirshfeld's and Voronoi's, in our DFT code", "nearest_atoms_of_the_replaced_atom_Å": {"N": [1.69, 1.72, 1.73, 1.73]}, "by_charge": {"+2": {"nearest_atoms_Å": {"N": [1.8, 1.81, 1.82, 1.82]}, "guest_off_its_site_Å": 0.04, "largest_move_of_a_host_atom_Å": 0.17, "the_cell's_moment_μB": 0, "highest_filled_orbital": {"eV": -0.13, "percent_on_the_guest": 0}, "lowest_empty_orbital": {"eV": 3.76, "percent_on_the_guest": 50}}, "+1": {"nearest_atoms_Å": {"N": [1.86, 1.86, 1.88, 1.88]}, "guest_off_its_site_Å": 0.12, "largest_move_of_a_host_atom_Å": 0.44, "the_cell's_moment_μB": 1, "moment_on_the_guest_μB": 0.79, "highest_filled_orbital": {"eV": 0.48, "percent_on_the_guest": 40}, "lowest_empty_orbital": {"eV": 4.5, "percent_on_the_guest": 51}}, "0": {"nearest_atoms_Å": {"N": [1.91, 1.94, 1.95, 1.98]}, "guest_off_its_site_Å": 0.23, "largest_move_of_a_host_atom_Å": 0.58, "the_cell's_moment_μB": 2, "moment_on_the_guest_μB": 1.57, "highest_filled_orbital": {"eV": 1.24, "percent_on_the_guest": 44}, "lowest_empty_orbital": {"eV": 6.11, "percent_on_the_guest": 46}}, "-1": {"nearest_atoms_Å": {"N": [2.03, 2.04, 2.06, 2.06]}, "guest_off_its_site_Å": 0.41, "largest_move_of_a_host_atom_Å": 1.02, "the_cell's_moment_μB": 3, "moment_on_the_guest_μB": 2.44, "highest_filled_orbital": {"eV": 2.27, "percent_on_the_guest": 50}, "lowest_empty_orbital": {"eV": 6.83, "percent_on_the_guest": 50}}, "-2": {"nearest_atoms_Å": {"N": [2.09, 2.09, 2.14, 2.35]}, "guest_off_its_site_Å": 0.64, "largest_move_of_a_host_atom_Å": 1.34, "the_cell's_moment_μB": 4, "moment_on_the_guest_μB": 3.26, "highest_filled_orbital": {"eV": 3.58, "percent_on_the_guest": 58}, "lowest_empty_orbital": {"eV": 7.29, "percent_on_the_guest": 43}}, "-4": {"nearest_atoms_Å": {"N": [1.84, 2.32, 2.33], "C": [1.96]}, "guest_off_its_site_Å": 0.96, "largest_move_of_a_host_atom_Å": 1.85, "the_cell's_moment_μB": 2, "moment_on_the_guest_μB": 1.61, "highest_filled_orbital": {"eV": 3.7, "percent_on_the_guest": 41}, "lowest_empty_orbital": {"eV": 7.03, "percent_on_the_guest": 21}}}}}, "structure": {"host": {"relaxed_in": "r²SCAN", "relaxed_by": "our DFT code", "cell": {"a": 5.467, "b": 13.926, "c": 4.85}, "sites": [["Si", "8b", 0.097, 0.2023, 0], ["C", "4a", 0, 0, 0.0491], ["N", "8b", 0.0282, 0.0856, 0.0553], ["N", "8b", 0.1257, 0.228, 0.6543]], "starting_structure": "a calculated one from the Materials Project"}, "defect_in_r²SCAN": {"supercell_vectors_Å": [[10.935, 0.0, 0.0], [5.467, -6.963, -7.274], [5.467, 6.963, -7.274]], "the_16_nearest_atoms_from_the_guest_by_charge_Å": {"+2": [["N", 0.23, 0.41, -1.76], ["N", -0.41, -1.75, 0.36], ["N", 1.62, 0.39, 0.81], ["N", -1.24, 1.09, 0.85], ["Si", -1.06, 1.43, -2.46], ["C", -0.52, -2.97, 0.34], ["Si", 1.81, -0.01, -2.46], ["Si", 1.74, 0.03, 2.53], ["Si", -1.04, 1.4, 2.56], ["Si", -2.78, 1.4, 0.01], ["N", -2.5, 0.97, -1.63], ["Si", 2.86, 1.39, -0.01], ["N", 0.19, 0.37, 3.2], ["N", 2.01, -1.61, -2.02], ["N", 2.97, 0.97, -1.67], ["N", -0.6, 2.97, -2.05]], "+1": [["N", -0.71, -1.73, 0.2], ["N", 0.32, 0.37, -1.82], ["N", 1.7, 0.45, 0.74], ["N", -1.18, 1.27, 0.8], ["Si", -0.93, 1.41, -2.48], ["C", -0.56, -2.94, 0.23], ["Si", 1.82, 0.1, 2.44], ["Si", -0.98, 1.48, 2.5], ["Si", -2.69, 1.48, -0.04], ["N", -2.4, 0.99, -1.67], ["Si", 1.89, 0.03, -2.51], ["N", 0.26, 0.44, 3.13], ["Si", 2.91, 1.43, -0.05], ["N", 2.23, -1.57, -2.14], ["N", 3.04, 1.04, -1.72], ["N", -0.49, 2.97, -2.07]], "0": [["N", -0.7, -1.74, 0.4], ["N", 0.47, 0.41, -1.85], ["N", -1.08, 1.43, 0.81], ["N", 1.82, 0.41, 0.72], ["Si", -0.77, 1.4, -2.48], ["N", -2.24, 0.98, -1.66], ["C", -0.48, -2.93, 0.33], ["Si", -2.57, 1.54, -0.05], ["Si", 1.9, 0.14, 2.4], ["Si", -0.88, 1.57, 2.5], ["N", 0.37, 0.54, 3.13], ["Si", 2.0, 0.07, -2.52], ["Si", 2.99, 1.39, -0.05], ["N", 2.41, -1.55, -2.26], ["N", -0.42, 3.01, -2.12], ["N", 3.19, 1.05, -1.73]], "-1": [["N", 1.71, 0.69, 0.86], ["N", -1.19, 1.43, 0.86], ["N", -0.69, -1.55, 1.2], ["N", 0.28, 1.12, -1.72], ["N", 1.68, -1.18, -1.81], ["C", -0.59, -2.69, 0.85], ["Si", 1.69, 0.5, -2.35], ["Si", 1.76, 0.43, 2.53], ["Si", -2.67, 1.72, 0.09], ["Si", -1.01, 1.72, 2.5], ["Si", -1.05, 1.89, -2.38], ["N", -2.49, 1.33, -1.58], ["Si", 2.82, 1.71, 0.07], ["N", 0.24, 0.82, 3.27], ["N", 3.02, 1.32, -1.61], ["C", 2.07, -2.33, -2.0]], "-2, not settled": [["N", -1.56, -1.17, 0.57], ["C", -0.59, -1.96, 0.25], ["N", 0.37, 0.95, -1.84], ["N", 1.8, 0.94, 0.72], ["N", -1.1, 1.69, 0.77], ["Si", 1.84, 0.71, 2.38], ["Si", 1.89, 0.7, -2.5], ["N", -0.27, -3.23, 0.16], ["Si", -0.83, 1.98, -2.43], ["Si", -2.55, 2.02, -0.01], ["Si", -0.92, 2.03, 2.39], ["N", -2.37, 1.66, -1.7], ["N", 0.34, 1.14, 3.16], ["N", 2.36, -0.94, -2.29], ["Si", 2.88, 1.99, -0.02], ["N", 2.14, -0.92, 2.82]], "-3": [["N", -1.39, -0.18, 1.04], ["C", 0.18, -1.98, -0.15], ["N", 2.11, 0.94, 0.46], ["N", 0.67, 0.9, -2.08], ["N", -0.69, 2.27, 0.46], ["Si", -0.51, 2.23, 2.12], ["Si", -2.17, 2.27, -0.32], ["Si", 2.25, 0.78, 2.11], ["N", 0.02, -3.19, -0.1], ["N", 0.77, 1.27, 2.87], ["N", -2.0, 1.81, -2.0], ["Si", -0.43, 2.0, -2.69], ["Si", -2.92, 0.56, 1.95], ["Si", 2.19, 0.68, -2.72], ["N", -3.4, 1.28, 0.42], ["N", 2.57, -0.84, 2.62]]}}}, "notes": {"on all the methods": ["Charges from +2 to −4 were calculated, in a supercell of 84 atoms whose images lie 10.9 Å apart. There, at one mean-value k-point, away from Γ, VASP relaxed 120 defect structures with PBEsol, and then, with r²SCAN, the best at each charge that the defect held. A relaxation stops, often at its first step in the second functional, once it is predicted to gain under 4 meV more in the first or 8 meV in the second (16 after its first step), and that gain is counted. One that runs out of steps may have up to 50 meV left. The size correction (after Kumagai and Oba) uses a static permittivity of 5.0 to 8.9 by axis. Of the structures in PBEsol, 48 began from random distortions, at charges of +2, +1, 0, −1, −2 and −3, and one of these came to no usable end. Where PBEsol left other forms near the best there, the lowest few were relaxed in r²SCAN too. Last, eight in PBEsol began from the best structure of a nearby charge. That stage, with its finds carried to nearby charges, lowered the first supercell's own state by 0.34 eV at −1 and 0.56 eV at −2. Since the first supercell's size can decide between close structures, three more of them, at charges of −1 and −3, were relaxed in r²SCAN in a larger one too. So was one that came of relaxing a winner's structure at a nearby charge in the first supercell, at a charge of −4. For the charge −3 such a structure lies 0.11 eV (2% of HSE06's gap) below the earlier choice there, and 0.19 eV above it in the first supercell. It takes that one's place in both cells. For the charge −4 such a structure lies 0.46 eV (8% of HSE06's gap) below the earlier choice there, and 0.09 eV below it in the first supercell. It began from a structure that had won at −3, and takes the earlier one's place in both cells, in another spin that lowers it further in the first. A structure that was replaced didn't go on to the hybrids, in which it could be the lower.", "Only the nearest neighbours are listed, so longer bonds may be left out.", "Every value leaves out spin–orbit coupling, which in r²SCAN hardly changes the host's gap.", "The host was relaxed with its symmetry kept. On a coarser k-mesh that both codes took, VASP's gap with the supercell's PAW files differs from our DFT code's in HSE06 by +0.001 eV (+0.0%), and in DD-RSH-CAM by +0.026 eV (+0.4%).", "DD-RSH-CAM's share of exact exchange comes from the electronic permittivity in r²SCAN, and wasn't made self-consistent. Fitted to the screening in the random-phase approximation on r²SCAN's bands, its inverse range is 1.31 Å⁻¹.", "The search can still miss a lower structure. In 91 settled defects of a random sample, twelve further random starting structures at each charge that they held lowered the least energy at some Fermi level by over 0.1 eV in 11, in r²SCAN's first supercell. The median of those falls was 0.4 eV (17% of the gap), and the largest 1.9 eV. Counting unstable charges too, 27 of 424 states fell by over 0.1 eV. This record's values include no such further random structures.", "At a charge of −1, the stage with random starts replaced the search's earlier state, for a gain of under 0.5 eV. That earlier state may not have gone on to any larger supercell or hybrid, where it could be the lower. ", "To scale any error here, 0.1 eV is 1.7% of this crystal's gap in HSE06. The tests and other runs of ours that the methods' notes cite mostly used earlier builds of the programs."], "on r²SCAN": ["Aligned by the mean electrostatic potential, HSE06's valence-band top lies 0.61 eV below r²SCAN's, and its conduction-band bottom 0.23 eV above r²SCAN's, whose gap is 4.94 eV with the supercell's settings. Unless it is said below, a deep level stays put while those edges move, so its depth changes by that edge's shift.", "With r²SCAN, VASP also relaxed the states that are stable or nearly so in a larger supercell, of 168 atoms whose images lie 13.9 Å apart, and corrected them likewise. That changed their energies by +0.07 eV at +2, +0.04 eV at +1, 0.00 eV at 0, −0.01 eV at −1, +0.11 eV at −2, +0.01 eV at −3 and +0.11 eV at −4. The results include those changes, while the structures and the relaxation that follows a capture are the first cell's. Any other charge takes the change of the nearest one that was repeated, or of that one's earlier structure where the larger cell chose another. Counting from the valence-band top, and with the structures that the larger cell chose, the first cell alone gave (+2/+1) at 1.03 eV; (+1/0) at 2.24 eV; (0/−1) at 3.86 eV; (−1/−2) at 4.74 eV; (−2/−3) at 5.41 eV; (−3/−4) at 5.75 eV. A still larger cell might move (−1/−2) by up to as much again, either way.", "At a charge of +2, it has 4 N at 1.83 to 1.86 Å, where Si had 4 N at 1.69 to 1.73 Å. At a charge of +1, with one unpaired electron and 87% of the atoms' spin on one Mo, it has 4 N at 1.88 to 1.91 Å, where Si had 4 N at 1.69 to 1.73 Å. At a charge of 0, with two unpaired electrons and 89% of the atoms' spin on one Mo, it has 4 N at 1.92 to 2.00 Å, where Si had 4 N at 1.69 to 1.73 Å, and lies 0.3 Å off the site. At a charge of −1, with three unpaired electrons and 92% of the atoms' spin on one Mo, it has 4 N at 2.04 to 2.08 Å, where Si had 4 N at 1.69 to 1.73 Å, and lies 0.4 Å off the site, and one N atom has moved 1.0 Å away from the defect's site. At a charge of −2, with two unpaired electrons and 90% of the atoms' spin on one Mo, it has 4 N at 2.03 to 2.15 Å and 1 C at 2.07 Å, where Si had 4 N at 1.69 to 1.73 Å, and lies 0.7 Å off the site, and one N atom has moved 1.4 Å away from the defect's site.", "At a charge of −4 it or the atoms near it can rearrange, but the best such structure that was found misses being stable by 0.08 eV where it comes nearest: it has 1 N at 1.82 Å and 1 C at 1.85 Å, where Si had 4 N at 1.69 to 1.73 Å (of which 3 N are now 2.26 to 2.69 Å away), and lies 1.0 Å off the site, and one N atom has moved 1.7 Å off its site.", "By these energies the crystal can't form from N₂ at 1000 K and 1 bar (−1.03 eV for N), so, of the growths that its competing phases allow, the one that needs the least of that gas is taken, whether or not it is the best. These energies put the crystal 82 meV per atom above its competing phases of other formulas, so it is taken as level with them, which narrows the chemical potentials' range or fixes them.", "At a charge of +1 the defect can capture an electron from the conduction-band bottom, which frees 3.57 eV. The atoms then move, by 2.4 amu^½ Å in mass-weighted distance, and give 0.70 eV to phonons, so the emission peaks at 2.87 eV. Of that relaxation, 0.24 eV is the correction for the cell's size, mostly for the ions' polarisation beyond it. The motion and its forces are only those within the cell. By the forces that set off that motion, the phonons' mean energy is 114 meV. That makes the band 0.67 eV wide at half its height in the cold, and 0.67 eV at 300 K. The two states' parabolas cross 3.0 eV up, which is the classical barrier to capture without light. Any error in HSE06's gap passes into these energies. Stiff modes rule the phonons' mean energy, and far softer ones the atoms' motion, so that Huang–Rhys factor can't be trusted. This isn't the light of a transition within Mo's own d or f shells, which wasn't calculated. The electron is taken from its band's edge, though by this method it first traps itself in this crystal, by 1.38 eV, which would lower the zero-phonon line by as much. In our tests of an earlier version of this method in GaN, emission peaks were 0.15 to 0.9 eV too low, or 4 to 26% of its gap.", "Where Mo has a partly filled d or f shell, its levels are less sure, since r²SCAN misplaces such a shell. The spin isn't settled, since in the first supercell, with no unpaired electrons the charge of −2 lies only about 0.05 eV higher than with two.", "With the Fermi level less than 0.19 eV above the valence-band top, or less than 0.16 eV below the conduction-band bottom, its energy is below zero, so it would form until it had pushed the Fermi level back. No growth is in equilibrium with so unstable a crystal. ", "The size correction reaches 3.6 eV in the first supercell, so the energy at a charge of −3 and −4 is less sure. By this method, the last electron at a charge of −2 and −3 is bound hardly more deeply, if at all, than one that traps itself in the perfect crystal, which gains 1.38 eV with its self-interaction avoided. So it may belong or pass to the host, and those charges may not be stable. Its structure at a charge of −3 isn't described here, and may differ by bonds that are broken or made. HSE06 often makes so wide a gap too narrow, by a few tenths of an eV or, in the widest, by over 2 eV, so levels may lie further from one edge or both than is given, and one just inside the true gap may be missed. The edges' error also passes into the formation energies of charged states, and of those with a shallow or localised carrier.", "The chemical potentials rest on energies at 0 K in r²SCAN, by our DFT code, of the elements, the host and any competing phases, each relaxed within its symmetry and searched for lower magnetic states in small cells. Those phases were picked from lists of known and predicted crystals by earlier calculations and learned potentials' estimates, so one may have been missed. Unmeasured cells that seem to be only the host with a little of the guest weren't counted.", "The formation energy depends only on the difference between the two chemical potentials, and other pairs may give the same.", "The potentials depend on a compound of which our lists have no measured structure. If it isn't really so stable, the defect would usually cost less."], "on HSE06": ["Our DFT code then relaxed the perfect cell and 15 of the defect's structures in HSE06, on the same lattice. The perfect cell's atoms moved by up to 0.01 Å, which gained 0.07 eV, and the defect's structures were given the same moves beforehand. The valence-band top and the gap of 5.78 eV are HSE06's by our DFT code for the crystal's own cell, whose atoms were relaxed likewise, but on a k-mesh and with its symmetry kept. That widened the gap by 0.01 eV.", "At each structure's end our DFT code searched for a lower electronic state, with the net spin free. The atoms were held in that search, so it can miss a state that is lower only once they have moved. At a charge of −4 the state that counts is that search's, with opposed moments and no net spin, and lies 0.14 eV below the state with no net spin from which the search began, which is part of its gain on relaxing.", "At a charge of 0 the defect was also relaxed from the structure and spin that it has in DD-RSH-CAM, which gave no clearly lower state that it holds tightly. At a charge of −1 the defect was also relaxed from the structure and spin that it has in DD-RSH-CAM, which gave no clearly lower state that it holds tightly. At a charge of −2 the defect was also relaxed from the structure and spin that it has in DD-RSH-CAM, which gave no clearly lower state that it holds tightly. At a charge of −4 the defect was also relaxed from the structure and spin that it has in DD-RSH-CAM, which gave no clearly lower state that it holds tightly.", "With r²SCAN, VASP also relaxed the states that are stable or nearly so in a larger supercell, of 168 atoms whose images lie 13.9 Å apart, and corrected them likewise. That changed their energies by +0.07 eV at +2, +0.04 eV at +1, 0.00 eV at 0, −0.01 eV at −1, +0.11 eV at −2, +0.01 eV at −3 and +0.11 eV at −4. HSE06 wasn't run in that cell, and its energies at those charges are given the same changes. A still larger cell might move a level by up to as much again, either way. Any other charge takes the change of the nearest one that was repeated, or of that one's earlier structure where the larger cell chose another.", "As the Fermi level rises through the gap, the defect's charge goes from +2 to +1, then 0, then −1, then −2, then −3. (+2/+1) lies 0.80 eV above the valence-band top and 4.98 eV below the conduction-band bottom. (+1/0) lies 2.01 eV above the valence-band top and 3.77 eV below the conduction-band bottom. (0/−1) lies 3.73 eV above the valence-band top and 2.05 eV below the conduction-band bottom. (−1/−2) lies 4.92 eV above the valence-band top and 0.86 eV below the conduction-band bottom. (−2/−3) lies 5.67 eV above the valence-band top and 0.11 eV below the conduction-band bottom.", "Counting from the valence-band top, the study from r²SCAN's energies, in HSE06's gap of 5.77 eV on r²SCAN's structure, has (+2/+1) at 1.00 eV; (+1/0) at 2.20 eV; (0/−1) at 3.84 eV; (−1/−2) at 4.86 eV; (−2/−3) at 5.32 eV.", "At a charge of +2, it has 4 N at 1.81 to 1.84 Å, where Si had 4 N at 1.69 to 1.73 Å. At a charge of +1, with one unpaired electron and 77% of the atoms' spin on one Mo, it has 4 N at 1.89 Å, where Si had 4 N at 1.69 to 1.73 Å. At a charge of 0, with two unpaired electrons and 76% of the atoms' spin on one Mo, it has 4 N at 1.91 to 1.99 Å, where Si had 4 N at 1.69 to 1.73 Å, and lies 0.3 Å off the site. At a charge of −1, with three unpaired electrons and 79% of the atoms' spin on one Mo, it has 4 N at 2.03 to 2.07 Å, where Si had 4 N at 1.69 to 1.73 Å, and lies 0.4 Å off the site, and one N atom has moved 1.0 Å away from the defect's site. At a charge of −2, with two unpaired electrons and 82% of the atoms' spin on one Mo, it has 4 N at 2.00 to 2.14 Å and 1 C at 2.06 Å, where Si had 4 N at 1.69 to 1.73 Å, and lies 0.7 Å off the site, and one N atom has moved 1.4 Å away from the defect's site.", "At a charge of −4 it can rearrange, but the best such structure that was found misses being stable by 0.04 eV where it comes nearest: it has 1 N at 1.81 Å and 1 C at 1.88 Å, where Si had 4 N at 1.69 to 1.73 Å (of which 3 N are now 2.28 to 2.57 Å away), and lies 1.0 Å off the site, and one N atom has moved 1.8 Å off its site.", "The defect's own relaxation in HSE06 gained 0.03 eV at +2, 0.03 eV at +1, 0.03 eV at 0, 0.03 eV at −1, 0.04 eV at −2, 0.04 eV at −3 and 0.18 eV at −4.", "At a charge of −1 the defect can capture a hole from the valence-band top, which frees 3.73 eV. The atoms then move, by 6.9 amu^½ Å in mass-weighted distance, and give 1.21 eV to phonons, so the emission peaks at 2.53 eV. Of that relaxation, 0.24 eV is the correction for the cell's size, mostly for the ions' polarisation beyond it. The motion and its forces are only those within the cell. By the forces that set off that motion, the phonons' mean energy is 88 meV. That makes the band 0.77 eV wide at half its height in the cold, and 0.79 eV at 300 K. The two states' parabolas cross 1.3 eV up, which is the classical barrier to capture without light. Any error in HSE06's gap passes into these energies. Stiff modes rule the phonons' mean energy, and far softer ones the atoms' motion, so that Huang–Rhys factor can't be trusted. This isn't the light of a transition within Mo's own d or f shells, which wasn't calculated. This hybrid's light, as it's calculated here, wasn't checked against measurement.", "Where Mo has a partly filled d or f shell, its levels are less sure, since its starting structures and spins come from semilocal functionals, and a hybrid too can misplace such a shell. That near the conduction-band bottom, and at so high a charge, (−2/−3) may not lie in the gap at all, given the error of the correction for the cell's size.", "In the study in r²SCAN, the last electron at a charge of −2 and −3 is bound hardly more deeply, if at all, than one that traps itself in the perfect crystal, which gains 1.38 eV with its self-interaction avoided. So it may belong or pass to the host, and those charges may not be stable. HSE06 often makes so wide a gap too narrow, by a few tenths of an eV or, in the widest, by over 2 eV, so levels may lie further from one edge or both than is given, and one just inside the true gap may be missed."], "on DD-RSH-CAM": ["Our DFT code then relaxed the perfect cell and 13 of the defect's structures in DD-RSH-CAM, on the same lattice. The perfect cell's atoms moved by up to 0.05 Å, which gained 0.36 eV, and the defect's structures were given the same moves beforehand. The valence-band top and the gap of 7.46 eV are DD-RSH-CAM's by our DFT code for the crystal's own cell, whose atoms were relaxed likewise, but on a k-mesh and with its symmetry kept. That widened the gap by 0.04 eV. DD-RSH-CAM's share of exact exchange falls from 100% at short range to 30% at long range, which is the inverse of the crystal's electronic permittivity, and is half way between at 0.4 Å.", "At each structure's end our DFT code searched for a lower electronic state, with the net spin free. The atoms were held in that search, so it can miss a state that is lower only once they have moved. For the states that count it found none more than 0.03 eV lower.", "At a charge of 0 the defect was also relaxed from the structure and spin that it has in HSE06, which gave no clearly lower state that it holds tightly. At a charge of −1 the defect was also relaxed from the structure and spin that it has in HSE06, which gave no clearly lower state that it holds tightly.", "With r²SCAN, VASP also relaxed the states that are stable or nearly so in a larger supercell, of 168 atoms whose images lie 13.9 Å apart, and corrected them likewise. That changed their energies by +0.07 eV at +2, +0.04 eV at +1, 0.00 eV at 0, −0.01 eV at −1, +0.11 eV at −2, +0.01 eV at −3 and +0.11 eV at −4. DD-RSH-CAM wasn't run in that cell, and its energies at those charges are given the same changes. A still larger cell might move a level by up to as much again, either way. Any other charge takes the change of the nearest one that was repeated, or of that one's earlier structure where the larger cell chose another.", "As the Fermi level rises through the gap, the defect's charge goes from +2 to +1, then 0, then −1, then −2, then −4. (+2/+1) lies 1.35 eV above the valence-band top and 6.10 eV below the conduction-band bottom. (+1/0) lies 2.57 eV above the valence-band top and 4.89 eV below the conduction-band bottom. (0/−1) lies 4.50 eV above the valence-band top and 2.95 eV below the conduction-band bottom. (−1/−2) lies 6.11 eV above the valence-band top and 1.35 eV below the conduction-band bottom. (−2/−4) lies 7.14 eV above the valence-band top and 0.31 eV below the conduction-band bottom. It takes more than one electron at once (negative U), and there the charge −3 lies 0.34 eV higher.", "Counting from the valence-band top, the study from r²SCAN's energies, in HSE06's gap of 5.8 eV, has (+2/+1) at 1.00 eV; (+1/0) at 2.20 eV; (0/−1) at 3.84 eV; (−1/−2) at 4.86 eV; (−2/−3) at 5.32 eV. That puts (+2/+1) 4.77 eV, (+1/0) 3.57 eV, (0/−1) 1.93 eV, (−1/−2) 0.91 eV and (−2/−3) 0.46 eV below HSE06's conduction-band bottom.", "At a charge of +2, it has 4 N at 1.80 to 1.82 Å, where Si had 4 N at 1.69 to 1.73 Å. At a charge of +1, with one unpaired electron and 79% of the atoms' spin on one Mo, it has 4 N at 1.87 Å, where Si had 4 N at 1.69 to 1.73 Å. At a charge of 0, with two unpaired electrons and 79% of the atoms' spin on one Mo, it has 4 N at 1.91 to 1.98 Å, where Si had 4 N at 1.69 to 1.73 Å. At a charge of −1, with three unpaired electrons and 81% of the atoms' spin on one Mo, it has 4 N at 2.03 to 2.06 Å, where Si had 4 N at 1.69 to 1.73 Å, and lies 0.4 Å off the site, and one N atom has moved 1.0 Å away from the defect's site. At a charge of −2, with four unpaired electrons and 82% of the atoms' spin on one Mo, it has 4 N at 2.09 to 2.35 Å, where Si had 4 N at 1.69 to 1.73 Å, and lies 0.6 Å off the site, and one N atom has moved 1.3 Å away from the defect's site.", "The defect's own relaxation in DD-RSH-CAM gained 0.08 eV at +2, 0.10 eV at +1, 0.15 eV at 0, 0.17 eV at −1, 0.26 eV at −2, 0.18 eV at −3 and 0.44 eV at −4.", "At a charge of −1 the defect can capture a hole from the valence-band top, which frees 4.50 eV. The atoms then move, by 4.9 amu^½ Å in mass-weighted distance, and give 1.33 eV to phonons, so the emission peaks at 3.18 eV. Of that relaxation, 0.25 eV is the correction for the cell's size, mostly for the ions' polarisation beyond it. The motion and its forces are only those within the cell. By the forces that set off that motion, the phonons' mean energy is 91 meV. That makes the band 0.82 eV wide at half its height in the cold, and 0.84 eV at 300 K. The two states' parabolas cross 1.9 eV up, which is the classical barrier to capture without light. Any error in DD-RSH-CAM's gap passes into these energies. Stiff modes rule the phonons' mean energy, and far softer ones the atoms' motion, so that Huang–Rhys factor can't be trusted. This isn't the light of a transition within Mo's own d or f shells, which wasn't calculated. This hybrid's light, as it's calculated here, wasn't checked against measurement.", "Where Mo has a partly filled d or f shell, its levels are less sure, since its starting structures and spins come from semilocal functionals, and a hybrid too can misplace such a shell.", "In the study in r²SCAN, the last electron at a charge of −2 and −4 is bound hardly more deeply, if at all, than one that traps itself in the perfect crystal, which gains 1.38 eV with its self-interaction avoided. So it may belong or pass to the host, and those charges may not be stable."]}, "run_times": ["HSE06 single point, with a search for lower states, in our DFT code, 2 runs (84 atoms): 262 to 326 s each on 8 vCPUs (AMD EPYC).", "HSE06 relaxation, with a search for lower states, in our DFT code, 16 runs (84 atoms): 236 to 2,855 s each on 8 vCPUs (AMD EPYC, Intel Xeon).", "HSE06 band edges of the host in our DFT code (14 atoms): 15 s on 16 vCPUs (AMD EPYC).", "HSE06 relaxation of the host's own cell in our DFT code (14 atoms): 46 s on 8 vCPUs (Intel Xeon).", "HSE06 band edges of the host in our DFT code (14 atoms): 40 s on 8 vCPUs (AMD EPYC).", "DD-RSH-CAM single point, with a search for lower states, in our DFT code, 2 runs (84 atoms): 283 to 851 s each on 8 vCPUs (AMD EPYC).", "DD-RSH-CAM relaxation, with a search for lower states, in our DFT code, 15 runs (84 atoms): 471 to 8,266 s each on 8 vCPUs (AMD EPYC, Intel Xeon).", "DD-RSH-CAM band edges of the host in our DFT code (14 atoms): 22 s on 16 vCPUs (AMD EPYC).", "DD-RSH-CAM relaxation of the host's own cell in our DFT code (14 atoms): 86 s on 8 vCPUs (AMD EPYC).", "DD-RSH-CAM band edges of the host in our DFT code (14 atoms): 120 s on 8 vCPUs (Intel Xeon).", "HSE06 single point of a reference in our DFT code, 2 runs (1 to 2 atoms): 13 to 58 s each on 8 vCPUs (AMD EPYC, Intel Xeon).", "r²SCAN single point, with a search for lower states, in our DFT code, 7 runs (84 atoms): 35 to 184 s each on 8 vCPUs (AMD EPYC, Intel Xeon).", "r²SCAN single point of a reference in our DFT code, 2 runs (1 to 2 atoms): 3 to 13 s each on 8 vCPUs (AMD EPYC, Intel Xeon).", "G₀W₀ of the host in our DFT code (14 atoms): 20 s on 16 vCPUs (Intel Xeon).", "G₀W₀ of a doped supercell in our DFT code (84 atoms): 174 s on 16 vCPUs (Intel Xeon)."]}